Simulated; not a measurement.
{"formula": "MgAl2O4", "space_group": "Imma", "property": "spin–orbit splittings at the band edges", "method": {"name": "r²SCAN with spin–orbit coupling", "program": "dft", "known_error": "In our tests on 11 semiconductors with no atom heavier than tellurium, r²SCAN's split-off energies were typically 5% under the measured ones (in Carrier and Wei, arXiv:cond-mat/0403409), while its gaps are usually too narrow, and its spin splittings have had only one test against measurement (Sakano et al., arXiv:1205.3005)."}, "notes": ["The bands, and so the gap, were made self-consistent with spin–orbit coupling, with no atom moved.", "The crystal has an inversion, which with time reversal keeps every level twofold, so no band's spins are split.", "Coordinates of k are in the reciprocal axes of the conventional cell.", "The remaining notes are on the crystal's structure and ground state.", "The gap in r²SCAN is typically 20 to 30% too narrow, by our tests."], "structure": {"cell": {"a": 5.65, "b": 5.715, "c": 8.04}, "sites": [["Mg", "4c", 0.25, 0.25, 0.25], ["Al", "4a", 0, 0, 0], ["Al", "4e", 0, 0.25, 0.6345], ["O", "8h", 0, 0.0008, 0.2346], ["O", "8i", 0.2354, 0.25, 0.9966]], "relaxed_in": "r²SCAN", "starting_structure": "a calculated one from the Materials Project"}, "values": {"r²SCAN_gap_without_the_coupling_eV": 5.65, "r²SCAN_gap_with_the_coupling_eV": 5.65, "valence_top_at": "near k = (0, 0.17, 0)", "conduction_bottom_at": "Γ", "valence_spin_splitting_meV": 0, "valence_spin_splitting_coefficient_α_eV_Å": 0, "conduction_spin_splitting_meV": 0, "conduction_spin_splitting_coefficient_α_eV_Å": 0}, "ground_state": {"method": "r²SCAN", "program": "dft", "energy_above_hull_meV_per_atom": 39, "magnetic_order": "none"}, "notes_on_the_results": {"notes": ["Without the coupling, neither edge is a threefold level that lies clear of the other bands, so no split-off energy is given.", "The remaining notes are on the crystal's structure and ground state.", "The crystal lies 39 meV per atom above another structure of this formula, a measured one (COD 9005807) in space group Fd-3m."]}, "run_times": {"this_property": ["r²SCAN+SOC single point with band energies (14 atoms, 4×4×4 k-mesh, with a search for the band edges over many further k-points): 8 s on 16 vCPUs (AMD EPYC)."]}}